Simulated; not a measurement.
{"formula": "Fe4(C2O4)(PO4)2·2H2O", "space_group": "P2_1/c", "property": "orbital make-up of the electronic states", "method": {"name": "r²SCAN+U+rVV10 (U = 2.5 eV on Fe), with Löwdin's projections of the states", "program": "our DFT code", "known_error": "In our tests on eleven compounds of Cr to Ni, VASP's U, which acts on other orbitals than our DFT code's, gave the d states 1 to 9 points more of the valence edge, in one made the lowest empty state another band's, and moved the d states' centre up by up to 0.4 eV and the anion's p down by up to 0.6 in the five where those were compared, while another choice of orbitals often changes a share by 10 to 60% of itself."}, "notes": ["Our DFT code projects the states on free atoms' orbitals, made orthogonal by Löwdin's method, and our own script averages over energy, so counts and shares are approximate.", "A shell's centre is the mean energy of the middle 80% of its filled states, over all its element's atoms, and its marks are the means around their 10% and 90% points. Its count includes its share of the bonds, so a formally empty shell has one too.", "What a shell has below the lowest energy that is counted, as in the 2s bands of N, O and F, is left out, so its count can be short.", "Energies are from the valence-band top, and states are counted down to −12 eV. A shell may have gaps between its marks, so its centre is a mean and needn't be a level. Weight in a distant band can pull a mark far out, and the centre too.", "The U lowers the filled states of the shell that it acts on and raises the empty ones, so these figures depend on its size.", "The shares of the highest filled and the lowest empty state are means over any states that are degenerate with them. Those within 0.3 eV can differ, since a flatter band nearby can outweigh that state.", "The rest of the states lies in shells that aren't named, such as most elements' outer s, or in no orbital, as between the atoms. Most metals' empty p shells aren't projected on, so their neighbours' counts and shares take in part of that weight.", "The remaining notes are on the crystal's structure and ground state.", "In our tests on oxides, the gap in r²SCAN with a U missed measured ones by 0.5 eV on average, and was about as often too wide as too narrow.", "r²SCAN+U+rVV10 can choose the wrong magnetic order, or give one to a crystal that really has none."], "caution": "The crystal's structure or ground state is in some doubt; see the notes after the results.", "structure": {"cell": {"a": 7.928, "b": 4.797, "c": 15.601, "beta": 116.02}, "sites": [["Fe", "4e", 0.0762, 0.0298, 0.3624], ["Fe", "4e", 0.3931, 0.5231, 0.3047], ["H", "4e", 0.1362, 0.7593, 0.0215], ["H", "4e", 0.2932, 0.5317, 0.0379], ["C", "4e", 0.4341, 0.1246, 0.9924], ["P", "4e", 0.1886, 0.528, 0.6897], ["O", "4e", 0.0398, 0.6463, 0.5959], ["O", "4e", 0.1508, 0.6674, 0.7706], ["O", "4e", 0.1823, 0.2092, 0.693], ["O", "4e", 0.2105, 0.6691, 0.9923], ["O", "4e", 0.3342, 0.1977, 0.9069], ["O", "4e", 0.3864, 0.6351, 0.7101], ["O", "4e", 0.4373, 0.2374, 0.0652]], "relaxed_in": "r²SCAN+U+rVV10 (U = 2.5 eV on Fe)", "starting_structure": "a calculated one from the Materials Project"}, "values": {"filled_shells": {"Fe 3d": {"electrons_per_atom": 6.2, "centre_eV": -3.24, "lower_mark_eV": -6.1, "upper_mark_eV": -0.3}, "H 1s": {"electrons_per_atom": 0.4, "centre_eV": -8.64, "lower_mark_eV": -9.6, "upper_mark_eV": -5.7}, "C 2p": {"electrons_per_atom": 1.5, "centre_eV": -7.19, "lower_mark_eV": -9.0, "upper_mark_eV": -3.8}, "P 3p": {"electrons_per_atom": 1.0, "centre_eV": -6.88, "lower_mark_eV": -8.0, "upper_mark_eV": -4.0}, "O 2p": {"electrons_per_atom": 5.0, "centre_eV": -4.99, "lower_mark_eV": -8.6, "upper_mark_eV": -2.3}}, "shares_within_0.3_eV_of_the_valence_band_top_percent": {"Fe 3d": 92, "O 2p": 6, "the rest": 1}, "shares_within_0.3_eV_of_the_conduction_band_bottom_percent": {"O 2p": 44, "C 2p": 44, "Fe 3d": 5, "the rest": 6}, "shares_of_the_highest_filled_state_percent": {"Fe 3d": 90, "O 2p": 9, "the rest": 1}, "shares_of_the_lowest_empty_state_percent": {"O 2p": 44, "C 2p": 43, "Fe 3d": 6, "the rest": 7}}, "ground_state": {"method": "r²SCAN+U+rVV10", "program": "our DFT code", "energy_above_hull_meV_per_atom": 30, "magnetic_order": "antiferromagnetic"}, "notes_on_the_results": {"notes": ["The remaining notes are on the crystal's structure and ground state.", "Learned potentials relaxed some other structures of this formula and put them higher, and DFT didn't calculate them, so one may still be lower.", "The electrons with a U may settle in several states, and this is the lowest that a search found in this cell."]}, "run_times": {"this_property": ["Our DFT code, r²SCAN+U+rVV10 single point with density of states (52 atoms, 72 k-points, 336-point k-mesh for the density of states, spin-polarised): 13 min on 16 vCPUs (AMD EPYC)."]}}